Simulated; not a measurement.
{"formula": "MoCoAs", "space_group": "Pnma", "property": "plasma frequency and Fermi velocity", "method": {"name": "r²SCAN", "program": "The DFT code and BoltzTraP2 26.3.1", "known_error": "In our tests on 28 metals, its plasma frequencies missed the measured ones by 13% in the median and were mostly too high, most of all in the magnets Fe and FeSn, at 1.7 and 2.6 times the measured."}, "notes": ["BoltzTraP2 interpolated the bands from 564 irreducible k-points. The sums over the Fermi surface are at 300 K, without spin–orbit coupling. The plasma frequency is Drude's, unscreened. All electrons are taken to have one mean free path λ, which isn't calculated. Correlations that make electrons heavier are left out.", "These are the figures of the magnetic order that is given, and can change much with that order.", "The remaining notes are on the crystal's structure and ground state.", "r²SCAN puts the magnetic metals Cr, Fe and Co too low in energy beside many of their compounds, so one that has been made can seem unstable, most of all where that element is among its competing phases.", "r²SCAN can give a metal moments that are too large, or that the real one lacks, and can choose the wrong order."], "structure": {"cell": {"a": 6.032, "b": 3.821, "c": 6.912}, "sites": [["Mo", "4c", 0.0256, 0.25, 0.1683], ["Co", "4c", 0.147, 0.25, 0.5632], ["As", "4c", 0.2724, 0.25, 0.8779]], "relaxed_in": "r²SCAN", "starting_structure": "a calculated one, made by putting other elements into a structure from the Materials Project or the Crystallography Open Database and relaxing it with the learned potential PET-OMat"}, "values": {"plasma_frequency_eV": 1.88, "rms_fermi_velocity_1e5_m_per_s": 2.67, "resistivity_times_mean_free_path_1e-16_ohm_m2": 38.9, "lowest_plasma_frequency_eV": 1.85, "highest_plasma_frequency_eV": 1.92, "resistivity_times_mean_free_path_along_best_axis_1e-16_ohm_m2": 36.6, "resistivity_times_mean_free_path_along_worst_axis_1e-16_ohm_m2": 43.5, "spin_polarisation_of_current_percent": 53}, "ground_state": {"method": "r²SCAN", "program": "dft", "energy_above_hull_meV_per_atom": 94, "magnetic_order": "ferrimagnetic"}, "notes_on_the_results": {"notes": ["The plasma frequency is 1.92 eV along a, 1.88 along b and 1.85 along c, with a root mean square of 1.88.", "The resistivity times λ is 36.6 × 10⁻¹⁶ Ω m² along a, 37.2 along b and 43.5 along c, with a harmonic mean of 38.9.", "The mean plasma frequency is 1.65 eV for the majority spin and 0.91 eV for the minority spin, which add in squares. In these sums the two spins have 0.18 and 0.08 states per eV and atom, with root-mean-square velocities of 2.80 and 2.34 × 10⁵ m/s. With one relaxation time, the current's spin polarisation is 53%, in favour of the majority spin."]}, "run_times": {"this_property": ["r²SCAN single point with band energies, 5 runs (12 atoms, 540 k-points, spin-polarised): from 24 s (bands at 90 k-points) to 47 s (bands at 320 k-points) on 16 vCPUs (AMD EPYC), summing to 2.9 min.", "BoltzTraP2, band interpolation and Boltzmann transport, 3 runs (12 atoms, 14 bands): from 4 s (90 irreducible k-points) to 7 s (564 irreducible k-points) on 4 vCPUs (AMD EPYC), summing to 16 s.", "Together these used 47 vCPU-minutes."]}}